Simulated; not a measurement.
{"formula": "PbFe2F8", "space_group": "I-42m", "property": "magnetic ground state among collinear orders", "method": {"name": "r²SCAN+U (U = 2.5 eV on Fe)", "program": "dft", "known_error": "On oxides and halides with a U in our tests, it told rightly whether a magnet has a net moment or is an antiferromagnet in 158 of 184, missed measured ordered moments by 0.3 μB on average, and gave an order to 10 of 11 that really have none. Its competing phases and elements may have used any of our builds. Put on one zero, their energies agreed within 0.13 meV per atom in nine of ten, but about one magnetic run in fifty ended in another state."}, "notes": ["The moments are spins alone, and a site's is that within a sphere whose radius is about 0.4 of its atom's shortest bond.", "A label such as F1 counts that element's sites, in the structure's order.", "The values with spin–orbit coupling rest on a further run, with no atom moved and the spins started along c. All the others leave it out.", "In our tests on five chlorides and bromides, the gap in r²SCAN with a U was up to 1.5 eV too narrow. We have tested no fluoride, whose gap may be several eV too narrow."], "caution": "Some of these results are doubtful; see the notes after them.", "structure": {"cell": {"a": 4.79, "c": 12.929}, "sites": [["Pb", "2a", 0, 0, 0], ["Fe", "4e", 0, 0, 0.3071], ["F", "8i", 0.1954, 0.1954, 0.4097], ["F", "8i", 0.2069, 0.2069, 0.1985]], "relaxed_in": "r²SCAN+U (U = 2.5 eV on Fe)", "starting_structure": "a calculated one from the Open Quantum Materials Database"}, "values": {"magnetic_order": "antiferromagnetic", "kind_of_order_is_decided_in_this_method": true, "net_moment_μB_per_formula_unit": 0.0, "site_moments_μB": {"Fe": [4.02, -4.02], "F1": [0.11, -0.11]}, "with_spin_orbit": {"sizes_of_spin_moments_μB": {"Fe": 4.02}}, "without_it_on_the_same_k_points": {"sizes_of_spin_moments_μB": {"Fe": 4.02}}, "list_of_orders": [{"order": "the ground state's order (spins opposed in all of the Fe–Fe pairs at 3.70 Å, none at 4.80 Å and all at 4.97 Å)", "energy_meV_per_magnetic_atom": -53}, {"order": "spins opposed in all of the Fe–Fe pairs at 3.70 Å, none at 4.80 Å and none at 4.97 Å", "energy_meV_per_magnetic_atom": -52}, {"order": "spins opposed in half of the Fe–Fe pairs at 3.70 Å, half at 4.80 Å and none at 4.97 Å", "energy_meV_per_magnetic_atom": -30}, {"order": "spins opposed in half of the Fe–Fe pairs at 3.70 Å, half at 4.80 Å and all at 4.97 Å", "energy_meV_per_magnetic_atom": -29}, {"order": "parallel spins", "energy_meV_per_magnetic_atom": 0}]}, "ground_state": {"method": "r²SCAN+U", "program": "dft", "energy_above_hull_meV_per_atom": 30}, "notes_on_the_results": {"notes": ["By their coarse meshes of k-points, the list's energies can be several meV off.", "The crystal's relaxation began in space group I-4 with 11 atoms in the primitive cell, and ended within 0.03 Å of the higher symmetry of space group I-42m.", "Spins are opposed in all of the Fe–Fe pairs at 3.69 Å and in none at 4.79 Å. The spins form alternating (101) layers, 1.7 to 2.8 Å apart.", "This is the lowest state found from 14 collinear starts. The list's distances and energies, per Fe, are from rougher runs with fewer k-points, on the structure relaxed from parallel spins. With the two compared states relaxed and with the full k-points, this state lies 55 meV per Fe below parallel spins. The list leaves out further states, from −28 up."]}}